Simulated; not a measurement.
{"formula": "Sr2CaBiN", "space_group": "P4/mmm", "property": "Bader charges", "method": {"name": "r²SCAN+rVV10, with Bader's analysis of the density", "program": "our DFT code", "known_error": "In our tests on over 100 crystals, our DFT code's and VASP's mean charges of an element differed by 0.01 e in the median, and by about 0.3 e at most, in perchlorates, where our DFT code's match a calculation with all the electrons."}, "notes": ["A Bader charge is not an oxidation state: in a salt it's usually smaller, and in an alloy it also counts how the atoms share the space.", "Our own script averages the atoms' charges, and gives any maximum of the density on a bond between two like atoms of a non-metal or metalloid to those atoms.", "The values leave out spin–orbit coupling.", "The remaining notes are on the crystal's structure and ground state.", "The ground state's two gaps alone don't show whether spin–orbit coupling has inverted the bands.", "Without spin–orbit coupling, the gap in r²SCAN+rVV10 of a compound of Pb, Bi or Po can be far wider than the real one, as it is in PbTe and Bi₂Te₃.", "With spin–orbit coupling a gap in r²SCAN+rVV10 is usually too narrow, unless the bands are inverted, so it needn't be nearer the real one than the gap without."], "values": {"mean_charges_e": {"Sr": 1.35, "Ca": 1.39, "Bi": -2.04, "N": -2.05}, "mean_basin_volumes_Å3": {"Sr": 19.8, "Ca": 15.5, "Bi": 56.2, "N": 21.1}}, "structure": {"cell": {"a": 5.196, "c": 4.903}, "sites": [["Sr", "2e", 0, 0.5, 0.5], ["Ca", "1a", 0, 0, 0], ["Bi", "1c", 0.5, 0.5, 0], ["N", "1b", 0, 0, 0.5]], "relaxed_in": "r²SCAN+rVV10", "starting_structure": "a calculated one from the Alexandria database"}, "ground_state": {"method": "r²SCAN+rVV10", "program": "our DFT code", "energy_above_hull_meV_per_atom": 16, "magnetic_order": "none"}, "run_times": {"this_property": ["Our DFT code, r²SCAN+rVV10 single point with Bader charges (5 atoms, 288 k-points): 10 s on 4 vCPUs (AMD EPYC)."]}}